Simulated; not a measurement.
{"formula": "BeCdSi2P4", "space_group": "I-4", "property": "point defect", "of": {"defect": "Si on Be's site"}, "method": {"name": "DD-RSH-CAM supercell at one k-point, with the atoms held where r²SCAN left them after a search in PBEsol, and corrected for its size", "program": "VASP 6.6.1, with our DFT code for the band gap and the permittivities, and pydefect 0.10.1 for the correction"}, "notes": ["Charges from +2 to 0 were calculated, in a supercell of 48 atoms whose images lie 10.0 Å apart. There, at one mean-value k-point, away from Γ, VASP relaxed ten defect structures with PBEsol, and then, with r²SCAN, the best at each charge that the defect held. A relaxation stops, often at its first step in the second functional, once it is predicted to gain under 4 meV more in the first or 8 meV in the second, and that gain is counted. One that runs out of steps may have up to 50 meV left. The size correction (after Kumagai and Oba) uses a static permittivity of 11.1 to 11.3 by axis.", "Only the nearest neighbours are listed, so longer bonds may be left out.", "The remaining notes are on the crystal's structure and ground state.", "The gap in r²SCAN is typically 20 to 30% too narrow, by our tests."], "caution": "Some of these results are doubtful; see the notes after them.", "structure": {"cell": {"a": 5.376, "c": 10.466}, "sites": [["Be", "2a", 0, 0, 0], ["Cd", "2c", 0, 0.5, 0.25], ["Si", "2b", 0, 0, 0.5], ["Si", "2d", 0, 0.5, 0.75], ["P", "8g", 0.2257, 0.2668, 0.8856]], "relaxed_in": "r²SCAN", "starting_structure": "a calculated one from the Open Quantum Materials Database"}, "values": {"host_band_gap_eV": 2.09, "stable_charges": [2, 1, 0], "further_charges_may_be_stable": true, "transition_levels": [{"charges": "+2/+1", "above_valence_band_eV": 1.24, "below_conduction_band_eV": 0.85}, {"charges": "+1/0", "above_valence_band_eV": 1.64, "below_conduction_band_eV": 0.45}]}, "ground_state": {"method": "r²SCAN", "program": "our DFT code", "energy_above_hull_meV_per_atom": 48, "magnetic_order": "none"}, "notes_on_the_results": {"notes": ["VASP then ran DD-RSH-CAM on three of the defect's structures and on the perfect cell, with the atoms held. Those are the states that were stable in r²SCAN or might become so, and the hybrid hasn't tested any other charge. The valence-band top is the perfect cell's highest level, moved by r²SCAN's step from its k-point to the true top, and the gap of 2.1 eV is DD-RSH-CAM's by our DFT code. DD-RSH-CAM's share of exact exchange falls from 100% at short range to 11% at long range, which is the inverse of the crystal's electronic permittivity, and is half way between at 0.4 Å.", "As the Fermi level rises through the gap, the defect's charge goes from +2 to +1, then 0. (+2/+1) lies 1.24 eV above the valence-band top and 0.85 eV below the conduction-band bottom. (+1/0) lies 1.64 eV above the valence-band top and 0.45 eV below the conduction-band bottom. No negative state was found to be stable in the gap.", "Counting from the valence-band top, the study from r²SCAN's energies, in HSE06's gap of 2.1 eV, has (+2/+1) at 1.22 eV; (+1/0) at 1.68 eV. That puts (+2/+1) 0.84 eV and (+1/0) 0.38 eV below HSE06's conduction-band bottom.", "At a charge of +2, it has 4 P at 2.29 Å, where Be had 4 P at 2.23 Å. At a charge of +1, with one unpaired electron and 74% of the atoms' spin on three Si and two P, it has 4 P at 2.28 to 2.31 Å, where Be had 4 P at 2.23 Å. At a charge of 0, it has 4 P at 2.27 to 2.34 Å, where Be had 4 P at 2.23 Å.", "No run was made at a negative charge, since the search stops where PBEsol shows no level of the defect's own for more electrons, so such a state isn't ruled out."], "on_the_method": {"known_error": "This sort of defect wasn't checked systematically, but donors' levels deeper than 0.1 eV were 0.4 eV from measured ones on average, and anion vacancies' 0.2 eV."}}, "run_times": {"this_property": ["Our DFT code, r²SCAN DFPT permittivity and Born charges with their ground state (8 atoms, 5×5×5 k-mesh, further k-points of its own for the field's response): 13 s on 16 vCPUs (AMD EPYC).", "Our DFT code, RPA@r²SCAN dielectric matrix at one q-point with its ground state (8 atoms, 4 k-points, 631 empty bands, 150 eV screening cutoff): 9 s on 16 vCPUs (AMD EPYC).", "Our DFT code, DD-RSH-CAM single point (8 atoms, 75 k-points): 23 s on 16 vCPUs (AMD EPYC).", "Our DFT code, DD-RSH-CAM's screened stand-in single point with band energies (8 atoms, 75 k-points, bands at 3 k-points): 65 s on 16 vCPUs (Intel Xeon).", "Our DFT code, r²SCAN single point (8 atoms, 75 k-points): 6 s on 4 vCPUs (Intel Xeon Platinum 8488C).", "Our DFT code, HSE06 single point with band energies (8 atoms, 75 k-points, bands at 3 k-points): 46 s on 16 vCPUs (AMD EPYC).", "Our DFT code, r²SCAN single point with band energies (8 atoms, 128 k-points, bands at 4 k-points): 6 s on 4 vCPUs (AMD EPYC).", "Our DFT code, r²SCAN DFPT Γ-point phonons, permittivity and Born charges with their ground state (8 atoms, 5×5×5 k-mesh, further k-points of its own for the field's response): 25 s on 16 vCPUs (AMD EPYC).", "pydefect, finite-size charge corrections, 10 runs: 2 to 4 s each on 4 vCPUs (AMD EPYC), summing to 25 s.", "Its runs, timed or not, include those on the perfect crystal, and the semilocal search for the defect's structures."]}}